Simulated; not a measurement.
{"material": "amorphous Al₅₆Lu₃₃Si₁₁ oxynitride with 50% N", "nominal_atomic_percent": {"Al": 24.96, "Lu": 14.71, "N": 27.72, "O": 27.72, "Si": 4.9}, "how_its_cells_were_made": "The learned potential PET-MAD-S 1.6 cooled 6 melts of about 101 atoms (starting temperature 3600 to 4100 K) at 80 to 90 K/ps, with its pressure corrected to DFT's, to 45% of their starting temperature, and then to 300 K in a few ps. VASP, in r²SCAN+rVV10 without spin, then relaxed each glass's atoms and volume at 0 K. Springs kept the hot anions from pairing. So fast a quench leaves more disorder than a real glass has, and the composition may really crystallise or unmix.", "cell": "Number 4 of 6. One cell's values scatter about the glass's.", "atoms_in_the_cell": {"Al": 26, "Lu": 14, "N": 28, "O": 28, "Si": 5}, "structure": {"method": "A learned potential's quench, last relaxed in r²SCAN+rVV10 by our DFT code.", "cubic_cell_side_angstrom": 10.813, "positions_angstrom": {"Al": [[4.92, 7.93, 7.11], [0.61, 9.59, 4.65], [3.27, 7.93, 4.44], [0.78, 10.66, 1.41], [4.55, 6.19, 9.87], [10.26, 5.83, 2.11], [6.47, 8.16, 10.66], [9.47, 4.6, 10.6], [3.04, 1.16, 0.05], [3.76, 2.5, 6.41], [6.49, 9.37, 5.79], [5.8, 9.19, 2.76], [1.61, 6.58, 10.55], [3.55, 4.93, 1.23], [0.56, 2.17, 9.01], [7.04, 1.35, 2.98], [0.92, 1.63, 5.97], [3.12, 10.35, 6.38], [1.16, 3.08, 1.09], [7.45, 6.58, 2.47], [10.16, 1.85, 3.14], [9.01, 0.63, 5.5], [6.09, 0.0, 0.18], [6.0, 6.33, 5.53], [9.03, 10.49, 9.91], [5.59, 3.66, 7.74]], "Lu": [[1.77, 4.18, 4.04], [8.66, 7.33, 5.07], [5.88, 0.05, 8.22], [5.42, 4.05, 3.74], [0.01, 5.04, 7.97], [3.04, 9.07, 9.8], [7.6, 6.01, 8.14], [6.12, 2.98, 10.72], [9.86, 7.85, 10.36], [8.52, 2.25, 8.54], [3.21, 5.54, 6.91], [8.82, 9.7, 2.27], [9.03, 4.13, 4.96], [0.29, 9.36, 7.58]], "N": [[2.68, 1.22, 5.9], [7.4, 0.03, 6.33], [7.05, 5.64, 4.14], [7.41, 0.75, 9.78], [2.32, 10.43, 0.44], [8.47, 5.43, 1.47], [10.72, 0.06, 5.88], [2.04, 2.55, 10.14], [8.74, 0.74, 3.63], [10.73, 8.04, 5.54], [5.34, 9.45, 9.96], [3.74, 3.62, 7.94], [4.34, 4.39, 10.45], [5.54, 1.99, 7.01], [6.84, 7.66, 6.62], [0.44, 1.6, 1.76], [2.51, 3.8, 2.1], [6.56, 3.08, 2.1], [10.52, 5.57, 3.94], [3.44, 6.85, 0.48], [4.1, 8.5, 2.96], [4.84, 9.68, 6.63], [8.37, 2.4, 6.25], [1.92, 5.25, 9.25], [4.29, 6.97, 5.64], [9.39, 5.98, 9.38], [6.13, 7.63, 1.61], [6.49, 10.71, 1.97]], "O": [[8.02, 8.92, 0.13], [8.84, 7.65, 2.9], [3.65, 3.9, 5.19], [6.21, 1.98, 4.47], [0.23, 2.66, 4.59], [4.78, 1.31, 10.62], [2.03, 6.72, 4.04], [10.22, 0.84, 9.0], [9.08, 5.58, 6.53], [10.81, 4.41, 0.98], [0.69, 2.77, 7.34], [8.34, 3.23, 0.24], [10.16, 3.46, 9.32], [4.04, 7.06, 8.39], [10.1, 10.09, 0.52], [6.26, 6.63, 9.78], [6.94, 3.83, 8.85], [9.09, 3.29, 2.94], [0.39, 6.9, 1.01], [0.25, 9.81, 2.95], [2.35, 9.96, 7.96], [2.33, 9.28, 5.16], [5.93, 5.03, 6.74], [1.12, 7.95, 9.48], [1.21, 5.62, 6.17], [6.9, 8.95, 4.15], [4.55, 5.66, 2.51], [9.39, 9.18, 8.72]], "Si": [[8.08, 3.8, 1.78], [4.46, 7.25, 1.91], [0.65, 6.62, 4.92], [2.96, 3.9, 9.44], [6.84, 1.65, 5.97]]}}, "density": {"method": "The volume that VASP's r²SCAN+rVV10 gave after the learned potential's quench.", "known_error": "It was 4% from the measured density (root mean square) in 45 oxide glasses and dense films.", "g_per_cm3": 5.43}, "thermal_conductivity": {"method": "Calculated by the harmonic theory of Allen and Feldman, in r²SCAN+rVV10 without spin, by our plane-wave PAW DFT code. That relaxed the cell's atoms again at its volume, to 0.003 eV/Å, and found its force constants by perturbation theory, at 500 eV and Γ. They were interpolated to 4×4×4 wavevectors, with the long-ranged forces of the Born charges. A mode's diffusivity sums its couplings to the others by the heat flux, and we gave that sum's delta function a Gaussian's standard deviation of 1.4 meV, which is four spacings of the lower half of the modes. The modes have Bose–Einstein statistics, and the structure is frozen at every temperature. Anharmonicity, the long free paths of sound waves, any electrons' heat and a film's interfaces are left out.", "known_error": "It usually reads low, and it failed its check on films. For about 55 bulk oxide glasses at room temperature, it gave a median 0.8 of the measured value, and 0.65 to 1.1 for eight in ten. About a quarter of those were measured as diffusivities, which we multiplied by our own heat capacities. For 19 oxide and nitride films the median was 0.8 too, but that range was 0.5 to 1.6, and it predicted the changes between one laboratory's films no better than assuming none. In–Zn and In–Ga–Zn oxides read 0.45 to 0.75, and no oxide of Hf or Zr could be checked. Other temperatures are nearly unchecked, and the cold values can be much lower still, as Si₃N₄'s was at 100 K.", "at_300_k_w_per_m_k": 0.773, "along_x_y_and_z_at_300_k_w_per_m_k": [0.796, 0.771, 0.753], "by_temperature_w_per_m_k": {"100 K": 0.309, "150 K": 0.472, "200 K": 0.602, "250 K": 0.7, "300 K": 0.773, "400 K": 0.869, "500 K": 0.924, "600 K": 0.958}}, "dielectric_response": {"method": "Perturbation theory in r²SCAN+rVV10 by our DFT code, on a shifted 2×2×2 mesh, with the ions' part from the harmonic modes at Γ. One soft mode can dominate that part in a cell.", "known_error": "These weren't themselves checked against measurements. In 356 oxide cells both constants were a median 2% above those of a method in VASP, whose static constant erred by about 25% against measured oxides. That one was 1.6 to 1.8 times too high for five of nine films with much La or Zr, and only 0.4 to 0.6 of the four highest measured constants, those of Nb₂O₅, SrTa₂O₆, LaLuO₃ and a bismuth borate.", "electronic_dielectric_constant": 3.92, "static_dielectric_constant": 11.3, "mean_born_charges_e": {"Al": 2.61, "Lu": 3.47, "N": -2.49, "O": -2.19, "Si": 2.91}}, "run_times": ["r²SCAN+rVV10 relaxation, perturbation theory with a field and Allen–Feldman sums in our DFT code (101 atoms): 537 s on 16 vCPUs (AMD EPYC)."]}